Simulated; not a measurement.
{"formula": "AgHg2Br6", "space_group": "C2/c", "property": "magnetic ground state among collinear orders", "method": {"name": "r²SCAN+rVV10", "program": "dft", "known_error": "On insulators without a U in our tests, it told rightly whether a magnet has a net moment or is an antiferromagnet in 124 of 135, missed measured ordered moments by 0.4 μB on average, and gave an order to 9 of 22 that really have none. Its competing phases and elements may have used any of our builds. Put on one zero, their energies agreed within 0.13 meV per atom in nine of ten, but about one magnetic run in fifty ended in another state."}, "notes": ["The moments are spins alone, and a site's is that within a sphere whose radius is about 0.4 of its atom's shortest bond.", "A label such as Br2 counts that element's sites, in the structure's order.", "The values with spin–orbit coupling rest on a further run, with no atom moved and the spins started along c. All the others leave it out."], "caution": "Some of these results are doubtful; see the notes after them.", "values": {"magnetic_order": "antiferromagnetic", "kind_of_order_is_decided_in_this_method": true, "net_moment_μB_per_formula_unit": 0.0, "site_moments_μB": {"Ag": [0.26, -0.26], "Br2": [0.12, -0.12], "Br3": [0.09, -0.09]}, "with_spin_orbit": {"sizes_of_spin_moments_μB": {"Ag": 0.26}}, "without_it_on_the_same_k_points": {"sizes_of_spin_moments_μB": {"Ag": 0.26}}, "list_of_orders": [{"order": "the ground state's order (spins opposed in all of the Ag–Ag pairs at 4.02 Å and none at 8.12 Å)", "energy_meV_per_magnetic_atom": -31}, {"order": "spins opposed in none of the Ag–Ag pairs at 4.02 Å and all at 8.12 Å", "energy_meV_per_magnetic_atom": -29}, {"order": "spins opposed in all of the Ag–Ag pairs at 4.02 Å and half at 8.12 Å", "energy_meV_per_magnetic_atom": -15.0}, {"order": "spins opposed in half of the Ag–Ag pairs at 4.02 Å and none at 8.12 Å", "energy_meV_per_magnetic_atom": -14.6}, {"order": "parallel spins", "energy_meV_per_magnetic_atom": 0}]}, "structure": {"cell": {"a": 13.872, "b": 10.52, "c": 7.981, "beta": 111.22}, "sites": [["Ag", "4e", 0, 0.0282, 0.25], ["Hg", "8f", 0.2446, 0.4312, 0.8485], ["Br", "8f", 0.1144, 0.5111, 0.967], ["Br", "8f", 0.1226, 0.1406, 0.7044], ["Br", "8f", 0.1254, 0.2053, 0.2227]], "relaxed_in": "r²SCAN+rVV10", "starting_structure": "a calculated one from the Alexandria database"}, "ground_state": {"method": "r²SCAN+rVV10", "program": "dft", "energy_above_hull_meV_per_atom": 52}, "notes_on_the_results": {"notes": ["By their coarse meshes of k-points, the list's energies can be several meV off.", "The crystal's relaxation moved far from the starting structure.", "Spins are opposed in all of the Ag–Ag pairs at 4.03 Å. The spins form alternating (1 0 −1) layers, 3.9 Å apart.", "This is the lowest state found from 15 collinear starts. The list's distances and energies, per Ag, are from rougher runs with fewer k-points, on the structure relaxed from parallel spins. With the two compared states relaxed and with the full k-points, this state lies 33 meV per Ag below parallel spins. The list leaves out further states, from −14.6 up. In the list, the state at 0 is a metal.", "The ground state's band edges weren't searched for again with spin–orbit coupling, so its gap with that may be too wide.", "In r²SCAN+rVV10, a gap as narrow as this crystal's is often half the real one, or less."]}}